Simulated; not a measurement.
{"material": "amorphous SiO₂/largely crystalline HfO₂ with an oxide layer of 50% Lu and 50% Pa", "family": "dipole layers between amorphous silica and largely crystalline hafnia", "design": {"dopant": "Lu", "codopant": "Pa", "share": 50}, "added_cations_1e14_per_cm2": {"Lu": 3.63, "Pa": 3.63}, "method": "Learned potentials made this structure. NEP89 quenched the two films, and PET-MAD relaxed them, and then, with every mass set to 25 u, melted the middle of the stack at 5000 K, held it at 3200 K for 4.5 ps, cooled it to 1400 K in 9 ps and then to 100 K, and relaxed it. r²SCAN at 500 eV (PAW, Γ point, dipole correction) then relaxed it for up to 12 steps, towards 0.12 eV/Å. Atoms tagged 0 stayed where the potentials put them, and those tagged 2 moved as one body. The undoped stacks' and crystalline oxides' values were calculated beforehand in the DFT code, with the same PAW files. A threshold shift is the vacuum step of a blank, which is the same stack with a layer of HfO₂, less this stack's.", "check_against_measurements": "This method missed its check: for six elements, differences between mean shifts were 0.32 V off, where 0.25 was allowed and predicting no change gives 0.44. That supports a large change's direction, and not its size. The other quantities are unchecked. No measured shift was compared for Lu. No measured shift was compared for Pa.", "limits": "There is no silicon channel, gate metal or fixed charge, and the layer was put at the interface by hand. The potentials have no explicit long-range electrostatics. PET-MAD's energies favour large dipoles more than r²SCAN's do, so it probably exaggerates differences between layers. The slab's free faces can set its gap. The melt's height is fixed by an assumed volume for each oxide, which the added thickness mostly repeats.", "note": "This is one small glass. Its step scatters from glass to glass by 0.6 to 1.2 V, depending on the layer, so only the mean of many is a prediction. A state's shares are as the DFT code divides it among the atoms, and another division would give other shares.", "zero_of_the_shifts": "The blank only adds HfO₂ to HfO₂, which should shift nothing, yet its vacuum step lies 0.26 ± 0.05 V from that of the stack with no layer, for an unknown cause. So the zero of these shifts is unsure by about that much, and those from the blank were mostly more negative than the measured ones.", "threshold_shift_of_all_cells_V": {"mean": 0.011, "standard_error": 0.061, "cells": 128, "mean_from_the_stack_with_no_layer": 0.276}, "r2SCAN": {"vacuum_step_hafnia_less_silica_eV": -1.336, "slab_gap_eV": 3.041, "highest_filled_state_shares": {"O": 0.96, "Si": 0.0, "Hf": 0.04, "Pa": 0.0, "Lu": 0.0}, "lowest_empty_state_shares": {"O": 0.16, "Si": 0.0, "Hf": 0.01, "Pa": 0.82, "Lu": 0.0}, "threshold_shift_V": -0.592, "largest_force_left_eV_per_angstrom": 0.11, "dopants": {"Lu": {"effective_coordination_number": 5.08, "oxygen_bond_angstrom": 2.171, "share_of_its_oxygens_on_Si": 0.4, "share_of_its_oxygens_on_Hf": 0.55}, "Pa": {"effective_coordination_number": 5.13, "oxygen_bond_angstrom": 2.152, "share_of_its_oxygens_on_Si": 0.32, "share_of_its_oxygens_on_Hf": 0.42}}, "Si_O_Si_bridges": 43, "oxygens_on_one_Si": 10, "O_O_bonds": 0}, "structure_from_the_learned_potentials": {"cell_angstrom": [10.5, 10.5, 29.0], "elements": "O O O O Si O O Si Si Si O O Si O O O O Si Si O O O O O Si Si O Si O O O O O Si Si Si O Si Si Si Si O O O O O O Si O O O O O O O O O O Si Si Si O O Si O O Si O O O Si O O O O O Hf O O Hf O O O O Hf O O O O O O O Hf O Hf O Hf O O Hf O O Hf Hf Hf Hf O Hf Hf O O Hf O O Hf O O O O O O Hf Hf O Hf O O O O O Hf Hf Hf O O Hf O Hf O O Hf O O O O O Pa O Lu Pa O O Pa Lu O Pa Lu O Lu O O O O O O O O O", "tags": "101101000001100010010001011001010111111110001101100101011110111010010001211112222122122111112211122211121112211212122121211121121212222212211222111111111111111111111111", "positions_angstrom": [[2.868, 6.903, 9.73], [8.428, 9.501, 7.208], [1.22, 2.367, 9.434], [3.895, 6.502, 12.155], [6.46, 1.243, 5.732], [5.641, 4.836, 15.676], [7.334, 5.438, 5.449], [0.918, 10.482, 6.246], [5.293, 10.36, 7.977], [8.407, 6.592, 5.907], [3.147, 2.494, 5.815], [9.175, 2.082, 11.141], [6.764, 8.126, 10.866], [2.041, 4.934, 5.785], [6.105, 4.55, 7.699], [6.341, 0.931, 7.324], [5.104, 0.085, 9.558], [0.314, 2.493, 8.059], [7.405, 8.448, 7.904], [1.889, 10.373, 9.786], [0.814, 1.424, 6.969], [8.409, 8.034, 5.077], [5.873, 8.886, 7.515], [4.716, 5.076, 10.021], [0.693, 5.272, 6.653], [4.214, 1.927, 12.43], [5.697, 1.803, 11.639], [3.574, 0.929, 5.86], [9.287, 2.164, 8.452], [5.29, 2.674, 9.259], [3.861, 0.274, 7.336], [3.24, 8.824, 13.418], [2.281, 0.068, 5.348], [0.659, 9.574, 9.07], [2.895, 7.255, 13.196], [0.627, 5.595, 12.132], [7.482, 6.854, 11.609], [1.3, 6.672, 9.421], [8.944, 1.268, 9.744], [8.424, 6.685, 12.918], [1.784, 1.298, 10.559], [7.872, 6.982, 7.4], [10.147, 10.115, 5.298], [5.003, 0.852, 5.062], [6.614, 9.347, 11.864], [0.519, 8.076, 9.618], [0.218, 3.897, 7.318], [5.858, 1.427, 10.063], [3.212, 1.734, 11.177], [9.927, 5.966, 5.882], [1.153, 6.205, 7.881], [5.338, 7.603, 10.277], [7.592, 0.254, 5.072], [1.37, 6.95, 12.677], [3.555, 4.084, 7.826], [7.379, 1.018, 9.815], [3.039, 6.608, 14.711], [1.274, 8.825, 15.257], [9.92, 1.516, 12.483], [6.264, 4.364, 6.067], [4.199, 6.522, 10.564], [9.843, 10.424, 9.566], [0.666, 5.629, 10.494], [4.898, 4.13, 8.739], [0.884, 1.144, 11.904], [6.743, 2.852, 5.617], [3.355, 4.049, 6.2], [1.417, 4.33, 12.732], [0.94, 9.397, 7.45], [4.732, 4.597, 5.512], [8.635, 9.6, 5.599], [7.587, 8.501, 9.501], [4.556, 9.437, 22.123], [0.199, 9.985, 18.873], [2.058, 1.458, 14.454], [4.827, 2.738, 17.575], [9.541, 8.215, 18.69], [7.325, 0.691, 23.882], [2.027, 9.435, 21.916], [0.785, 2.437, 23.505], [7.325, 7.693, 23.894], [8.364, 6.241, 18.167], [7.324, 4.186, 23.888], [4.882, 4.191, 23.931], [6.813, 9.724, 19.902], [4.881, 7.685, 23.933], [4.56, 2.439, 22.118], [8.464, 7.702, 20.318], [8.345, 0.618, 20.382], [8.585, 4.326, 20.111], [6.758, 2.577, 14.244], [5.99, 1.111, 19.574], [6.03, 2.438, 23.511], [9.803, 9.437, 22.125], [4.528, 4.37, 18.615], [5.806, 5.918, 18.171], [7.492, 2.406, 19.861], [4.883, 0.69, 23.933], [7.276, 5.946, 21.933], [6.028, 9.437, 23.514], [9.529, 5.448, 12.609], [6.094, 4.072, 19.811], [0.197, 1.176, 17.554], [0.78, 5.938, 23.507], [9.483, 4.276, 17.975], [1.943, 9.304, 19.709], [3.115, 0.376, 20.118], [3.442, 7.687, 22.402], [6.024, 5.938, 23.514], [7.902, 9.465, 18.223], [3.259, 4.363, 20.167], [8.689, 7.689, 22.416], [0.672, 7.609, 19.814], [7.274, 9.439, 21.929], [7.071, 6.232, 16.314], [4.559, 5.94, 22.114], [10.137, 4.191, 23.936], [9.954, 0.369, 16.098], [2.078, 7.691, 23.88], [2.792, 8.683, 17.87], [9.805, 5.941, 22.121], [1.926, 5.952, 19.822], [7.167, 6.0, 19.822], [3.246, 7.651, 20.227], [3.445, 4.189, 22.399], [4.53, 0.823, 13.591], [2.176, 0.851, 17.188], [2.031, 2.44, 21.916], [5.327, 9.555, 18.403], [2.078, 4.184, 23.874], [4.548, 7.656, 18.452], [3.447, 0.688, 22.4], [8.693, 4.19, 22.414], [10.138, 0.689, 23.934], [9.807, 2.441, 22.122], [0.783, 9.435, 23.506], [5.416, 7.745, 16.504], [8.695, 0.689, 22.411], [2.078, 0.686, 23.87], [7.578, 5.989, 14.163], [6.536, 9.408, 16.599], [2.029, 5.944, 21.921], [10.136, 7.686, 23.938], [7.28, 2.443, 21.927], [3.19, 6.007, 18.105], [0.646, 5.098, 18.623], [1.688, 6.855, 16.279], [9.226, 7.963, 13.306], [9.307, 9.347, 14.806], [2.91, 10.162, 15.13], [0.539, 5.383, 15.27], [7.963, 8.0, 16.046], [1.332, 3.453, 14.728], [4.113, 0.832, 18.283], [8.284, 4.496, 16.327], [4.92, 3.006, 15.256], [6.844, 0.44, 13.12], [10.47, 7.48, 17.092], [8.314, 3.981, 14.299], [9.067, 0.31, 13.092], [4.025, 3.294, 13.252], [3.042, 3.881, 15.891], [4.758, 0.234, 16.169], [8.972, 2.357, 18.425], [9.916, 2.682, 13.643], [5.962, 7.713, 19.96], [7.269, 10.25, 15.012], [0.275, 3.102, 16.736]]}, "structure_after_r2SCAN": {"cell_angstrom": [10.5, 10.5, 29.0], "elements": "O O O O Si O O Si Si Si O O Si O O O O Si Si O O O O O Si Si O Si O O O O O Si Si Si O Si Si Si Si O O O O O O Si O O O O O O O O O O Si Si Si O O Si O O Si O O O Si O O O O O Hf O O Hf O O O O Hf O O O O O O O Hf O Hf O Hf O O Hf O O Hf Hf Hf Hf O Hf Hf O O Hf O O Hf O O O O O O Hf Hf O Hf O O O O O Hf Hf Hf O O Hf O Hf O O Hf O O O O O Pa O Lu Pa O O Pa Lu O Pa Lu O Lu O O O O O O O O O", "tags": "101101000001100010010001011001010111111110001101100101011110111010010001211112222122122111112211122211121112211212122121211121121212222212211222111111111111111111111111", "positions_angstrom": [[2.898, 6.933, 9.688], [8.428, 9.501, 7.208], [1.244, 2.359, 9.422], [3.93, 6.475, 12.105], [6.46, 1.243, 5.732], [5.952, 4.539, 15.609], [7.334, 5.438, 5.449], [0.918, 10.482, 6.246], [5.293, 10.36, 7.977], [8.407, 6.592, 5.907], [3.147, 2.494, 5.815], [9.199, 2.025, 11.156], [6.802, 8.049, 10.829], [2.041, 4.934, 5.785], [6.105, 4.55, 7.699], [6.341, 0.931, 7.324], [5.121, 0.079, 9.556], [0.314, 2.493, 8.059], [7.405, 8.448, 7.904], [1.937, 10.347, 9.741], [0.814, 1.424, 6.969], [8.409, 8.034, 5.077], [5.873, 8.886, 7.515], [4.715, 5.064, 10.018], [0.693, 5.272, 6.653], [4.282, 1.84, 12.372], [5.765, 1.72, 11.618], [3.574, 0.929, 5.86], [9.287, 2.164, 8.452], [5.317, 2.679, 9.272], [3.861, 0.274, 7.336], [3.249, 8.807, 13.29], [2.281, 0.068, 5.348], [0.683, 9.556, 9.064], [2.939, 7.221, 13.144], [0.693, 5.528, 12.086], [7.502, 6.728, 11.512], [1.329, 6.674, 9.406], [8.97, 1.243, 9.732], [8.468, 6.584, 12.806], [1.84, 1.271, 10.505], [7.872, 6.982, 7.4], [10.147, 10.115, 5.298], [5.003, 0.852, 5.062], [6.658, 9.224, 11.88], [0.537, 8.066, 9.633], [0.218, 3.897, 7.318], [5.901, 1.413, 10.03], [3.276, 1.683, 11.127], [9.927, 5.966, 5.882], [1.153, 6.205, 7.881], [5.368, 7.586, 10.218], [7.592, 0.254, 5.072], [1.409, 6.883, 12.668], [3.555, 4.084, 7.826], [7.411, 0.974, 9.789], [3.177, 6.609, 14.656], [1.458, 8.66, 15.239], [10.003, 1.438, 12.456], [6.264, 4.364, 6.067], [4.219, 6.525, 10.516], [9.88, 10.414, 9.558], [0.735, 5.595, 10.46], [4.898, 4.13, 8.739], [0.957, 1.099, 11.855], [6.743, 2.852, 5.617], [3.355, 4.049, 6.2], [1.47, 4.259, 12.682], [0.94, 9.397, 7.45], [4.732, 4.597, 5.512], [8.635, 9.6, 5.599], [7.626, 8.496, 9.494], [4.769, 9.128, 22.02], [0.418, 9.734, 18.781], [2.159, 1.386, 14.377], [4.952, 2.473, 17.458], [9.748, 7.964, 18.61], [7.538, 0.382, 23.78], [2.24, 9.126, 21.814], [0.998, 2.128, 23.402], [7.538, 7.384, 23.791], [8.576, 5.988, 18.06], [7.538, 3.877, 23.786], [5.095, 3.882, 23.828], [7.012, 9.444, 19.81], [5.095, 7.376, 23.831], [4.774, 2.13, 22.015], [8.678, 7.4, 20.221], [8.552, 0.318, 20.272], [8.803, 4.04, 19.994], [6.876, 2.4, 14.123], [6.219, 0.844, 19.408], [6.243, 2.129, 23.409], [10.017, 9.128, 22.023], [4.739, 4.086, 18.534], [6.022, 5.626, 18.098], [7.724, 2.114, 19.753], [5.096, 0.381, 23.831], [7.489, 5.637, 21.831], [6.242, 9.128, 23.412], [9.592, 5.356, 12.534], [6.312, 3.76, 19.704], [0.386, 0.94, 17.482], [0.993, 5.629, 23.405], [9.715, 4.028, 17.828], [2.14, 9.025, 19.631], [3.327, 0.086, 20.01], [3.655, 7.378, 22.3], [6.238, 5.629, 23.412], [8.089, 9.176, 18.134], [3.464, 4.071, 20.072], [8.902, 7.38, 22.313], [0.89, 7.335, 19.696], [7.488, 9.13, 21.827], [7.286, 6.019, 16.235], [4.772, 5.63, 22.012], [10.35, 3.882, 23.833], [10.124, 0.184, 16.014], [2.291, 7.382, 23.778], [2.979, 8.383, 17.776], [10.018, 5.632, 22.019], [2.143, 5.672, 19.732], [7.397, 5.698, 19.722], [3.452, 7.362, 20.135], [3.658, 3.88, 22.297], [4.588, 0.752, 13.562], [2.382, 0.583, 17.039], [2.245, 2.131, 21.814], [5.513, 9.26, 18.328], [2.292, 3.875, 23.771], [4.78, 7.358, 18.391], [3.66, 0.379, 22.297], [8.906, 3.881, 22.312], [10.351, 0.38, 23.831], [10.021, 2.132, 22.019], [0.997, 9.126, 23.404], [5.65, 7.449, 16.453], [8.908, 0.38, 22.309], [2.291, 0.376, 23.768], [7.653, 5.88, 14.059], [6.704, 9.153, 16.513], [2.242, 5.635, 21.818], [10.349, 7.377, 23.835], [7.494, 2.134, 21.825], [3.406, 5.738, 18.031], [0.843, 4.904, 18.493], [1.894, 6.738, 16.303], [9.273, 7.88, 13.127], [9.467, 9.139, 14.733], [3.004, 10.075, 15.032], [0.781, 5.243, 15.31], [8.145, 7.793, 15.921], [1.486, 3.36, 14.655], [4.318, 0.548, 18.173], [8.574, 4.307, 16.163], [5.051, 2.81, 15.156], [6.982, 0.335, 13.089], [10.596, 7.336, 16.948], [8.379, 3.851, 14.136], [9.199, 0.198, 13.058], [4.106, 3.203, 13.208], [3.26, 3.748, 15.763], [4.892, -0.106, 16.081], [9.199, 2.093, 18.302], [10.042, 2.592, 13.621], [6.178, 7.416, 19.88], [7.425, 10.061, 14.954], [0.53, 2.864, 16.67]]}, "run_times": ["melt and quench of 2 cells with the learned potential PET-MAD, 64 runs (168 atoms): 2,762 to 5,632 s each on 4 vCPUs (AMD EPYC, Intel Xeon).", "r²SCAN relaxation, 128 runs (168 atoms): 359 to 2,607 s each on 16 vCPUs (AMD EPYC, Intel Xeon).", "HSE06 single point, 4 runs (168 atoms): 468 to 1,078 s each on 16 vCPUs (AMD EPYC, Intel Xeon)."]}